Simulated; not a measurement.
{"what": "The passage of one Ir atom through monolayer 1H-MoTe₂ with two Te vacancies, one in each face and as close as they can be.", "series": ["Metals through monolayer 1H-MoTe₂ with two Te vacancies, one in each face and as close as they can be (the metal changes)", "Ir through openings in monolayer 1H-MoTe₂ (the opening changes)", "Ir through sheets with two chalcogen vacancies, one in each face and as close as they can be (the sheet changes)"], "method": "Plane-wave PAW DFT in our DFT code, with a smooth cutoff about 570 eV, Gaussian smearing of 0.01 eV, a dipole correction and a search for lower electronic states at each minimum and top. Structures, and every value that names no other method, are from r²SCAN+rVV10 on Γ alone, at its own lattice constant. The values of HSE06+rVV10, rev-vdW-DF2, RPBE are single points at those structures, and not their own minima or saddles. HSE06's rVV10 has our DFT code's own fitted damping. RPBE has no dispersion. Each value under energies includes the change that r²SCAN+rVV10 gave on a Γ-centred 3×3 k-mesh. The periodic cell is neutral, with one guest, and the sheet free-standing, with no substrate, metal film or field. Energies are static, with no zero-point or thermal terms, and with collinear spin and no spin–orbit coupling.", "search": "The learned potential PET-MAD-S 1.6 proposed the structures: it dropped the atom on up to ten spots of each face (or of one, where they're alike) and put it at 16 random places in the sheet, all within 2.6 Å of the defect's middle, and relaxed 1 way through, of which 1 had its minima relaxed in DFT. The minima and tops given here were then relaxed in r²SCAN+rVV10, with every atom free and the cell fixed, the tops by a climbing elastic band. The atom was also dropped into the widest channel in r²SCAN+rVV10 itself. The path is the lowest over all those hops, which may be joined through copies by symmetry. Hops that looked far lower than the highest weren't climbed. No path was tried on which the atom stays behind in place of one of the sheet's, so a lower route may exist.", "lab_check": "The barriers are unchecked, as we found no measured one for a metal's passage through a known opening. Against related measurements, mostly on supported sheets or bulk crystals, r²SCAN+rVV10 missed two of our marks. Taking a top under the free atom's energy plus 0.3 eV as passable, it gave 4 of 5 reported outcomes (3 of them inferred with DFT's help), but not the only one that was blocked, Au at bilayer silica. For K on graphene it gave a binding 46% (0.46 eV) stronger, and a height just over 7% lower, than those on graphite, against marks of 25% and 7%. It met our marks on 6 bond lengths in graphene's holes (1.2% off on average; 4 are EXAFS fits of N-doped carbon powders) and on adatoms' sites and magnetism (5 of 6 right, but not Co's site).", "known_errors": "The search can miss a lower path or minimum. A second one, with other random starts and twice the effort, moved 5 of 58 random cases' barriers by over 0.1 eV: one down by 0.4 eV (53%), and four up by 8 to 14%. Another learned potential led DFT to a barrier over 0.1 eV lower in 2 of 27 (by 4 to 5%), and to such a deeper minimum in 1 of 28 (by 7% of its binding). Cells about twice as large moved 10 barriers by 0.05 eV on average (1.5% of their mean, but 45% of the smallest), and their binding energies by up to 7%, though the cases that depend most on the k-mesh weren't among them. In 4 cases VASP, on the same structures, differed by up to 0.02 eV in the barrier (at most 8%) and up to 0.13 eV in the binding energy (29% of that one).", "definitions": "A minimum counts if the guest has pulled none of the sheet's atoms from its place and lies within 3.4 Å of the defect's axis, or else only where no other was found. A landing is the lowest such one that an atom dropped from that side relaxed into, which can lie within the sheet, or at which the proposed paths stopped at over 2.3 Å from the middle on that side, if the way from there has the same top. A barrier is the path's top over that landing, so it leaves out the energy to get away again afterwards. The binding energy is the free atom's and the empty sheet's, less that of the deepest minimum that counts, which needn't lie on the path. A height is over the sheet's middle plane, as that lies about the atom. The solid metal is fcc Ir.", "empty_sheet": {"cell": "Mo21Te40", "unstrained_lattice_constant_A": 3.54, "faces_are_alike": true, "widest_straight_channel_radius_to_the_nuclei_A": 1.87, "cell_moment_muB": {"r²SCAN+rVV10": 0.0, "HSE06+rVV10": 0.0, "rev-vdW-DF2": 0.0, "RPBE": 0.0}, "highest_filled_and_lowest_empty_level_from_the_upper_vacuum_eV": {"r²SCAN+rVV10": [-5.1, -4.03], "HSE06+rVV10": [-5.35, -3.89]}, "about": "This is the lowest form that was found from starts near the plain cut. One whose atoms have hopped to other sites could be lower.", "largest_move_as_the_opening_relaxed_A": 0.45}, "free_atom_moment_muB": {"r²SCAN+rVV10": 3.0, "HSE06+rVV10": 3.0, "rev-vdW-DF2": 3.0, "RPBE": 3.0}, "outcome": "In r²SCAN+rVV10 the opening holds the atom 3.5 eV more tightly than the perfect sheet does, so getting away costs more than passing.", "energies": {"barrier_from_above_eV": {"r²SCAN+rVV10": 0.19, "HSE06+rVV10": 0.12, "rev-vdW-DF2": 0.18, "RPBE": 0.18}, "binding_energy_eV": {"r²SCAN+rVV10": 6.9, "HSE06+rVV10": 6.88, "rev-vdW-DF2": 7.08, "RPBE": 5.83}, "top_over_the_free_atom_eV": {"r²SCAN+rVV10": -6.71, "HSE06+rVV10": -6.76, "rev-vdW-DF2": -6.9, "RPBE": -5.65}, "deepest_minimum_over_the_solid_metal_eV": {"r²SCAN+rVV10": 0.68}, "top_over_the_solid_metal_eV": {"r²SCAN+rVV10": 0.87}, "deepest_minimum_over_an_adatom_on_the_perfect_sheet_eV": {"r²SCAN+rVV10": -3.46, "HSE06+rVV10": -3.51, "rev-vdW-DF2": -3.42, "RPBE": -3.1}, "top_over_an_adatom_on_the_perfect_sheet_eV": {"r²SCAN+rVV10": -3.27, "HSE06+rVV10": -3.39, "rev-vdW-DF2": -3.24, "RPBE": -2.93}}, "agreement": {"barrier_from_above": "The 4 functionals span 0.07 eV (37% of r²SCAN+rVV10's value), and agree on the sign.", "binding_energy": "The 4 functionals span 1.25 eV (18% of r²SCAN+rVV10's value), and agree on the sign.", "top_over_the_free_atom": "The 4 functionals span 1.25 eV (19% of r²SCAN+rVV10's value), and agree on the sign."}, "landing_from_above": {"height_A": 0.4, "nearest_neighbours_A": {"Mo": [2.38, 2.38, 2.38]}, "guest_hirshfeld_moment_muB": 0.22, "guest_bader_charge_e": -0.74, "sheet_bonds_opened": ["Mo–Mo from 2.76 to 4.06 Å", "Mo–Mo from 2.76 to 4.06 Å", "Mo–Mo from 2.76 to 4.06 Å"], "largest_move_of_a_sheet_atom_A": 0.75, "cell_moment_muB": {"r²SCAN+rVV10": 1.0, "HSE06+rVV10": 1.0, "rev-vdW-DF2": 1.0, "RPBE": 1.0}, "highest_filled_and_lowest_empty_level_from_the_upper_vacuum_eV": {"r²SCAN+rVV10": [-4.94, -4.38], "HSE06+rVV10": [-5.27, -4.24]}}, "top_of_the_path": {"height_A": -0.0, "nearest_neighbours_A": {"Mo": [2.39, 2.39, 2.39]}, "guest_hirshfeld_moment_muB": 0.1, "guest_bader_charge_e": -0.74, "sheet_bonds_opened": ["Mo–Mo from 2.76 to 4.13 Å", "Mo–Mo from 2.76 to 4.13 Å", "Mo–Mo from 2.76 to 4.14 Å"], "largest_move_of_a_sheet_atom_A": 0.79, "cell_moment_muB": {"r²SCAN+rVV10": 1.0, "HSE06+rVV10": 1.0, "rev-vdW-DF2": 1.0, "RPBE": 1.0}, "highest_filled_and_lowest_empty_level_from_the_upper_vacuum_eV": {"r²SCAN+rVV10": [-5.04, -4.81], "HSE06+rVV10": [-5.31, -4.65]}, "energy_of_bending_the_sheet_alone_eV": 2.41}, "path": {"about": "From above to below, in r²SCAN+rVV10, without the finer mesh. Energies count from the landing from above, and the images' include the smearing's entropy.", "steps": [{"minimum_eV": 0.0, "height_A": 0.4, "nearest_neighbours_A": {"Mo": [2.38, 2.38, 2.38]}}, {"hop": "climbed", "top_eV": 0.17, "images_height_A": [0.4, 0.23, -0.0, -0.25, -0.4], "images_eV": [0.0, 0.04, 0.17, 0.03, 0.0], "images_cell_moment_muB": [1.0, 1.0, 1.0, 1.0, 1.0]}, {"minimum_eV": 0.0, "height_A": -0.4, "nearest_neighbours_A": {"Mo": [2.38, 2.38, 2.38]}}], "crosses_this_far_from_the_axis_A": 0.0}, "structures": {"about": "Cartesian positions in Å, from r²SCAN+rVV10, of the guest and of 24 of the sheet's atoms about its way.", "cell": [[15.928, 3.065, 0.0], [-10.619, 12.261, 0.0], [0.0, 0.0, 18.0]], "empty": ["Mo -1.38 0.81 0.00", "Mo -3.51 4.02 0.00", "Te -1.70 2.90 1.77", "Te -1.70 2.90 -1.77", "Mo 3.48 -2.01 0.00", "Mo 1.39 0.79 0.00", "Te 3.36 0.02 1.77", "Te 3.36 0.02 -1.77", "Mo 0.00 4.02 0.00", "Te 1.70 2.88 1.77", "Te 1.70 2.88 -1.77", "Mo 5.24 1.03 0.00", "Mo 3.51 4.01 0.00", "Mo -1.73 -5.05 0.00", "Mo -3.48 -2.01 0.00", "Te -1.66 -2.92 1.77", "Te -1.66 -2.92 -1.77", "Mo -5.23 1.04 0.00", "Te -3.35 0.03 1.77", "Te -3.35 0.03 -1.77", "Mo 1.72 -5.05 0.00", "Mo -0.01 -1.60 0.00", "Te 1.65 -2.91 1.77", "Te 1.65 -2.91 -1.77"], "landing_from_above": ["Ir 0.00 0.00 0.40", "Mo -2.03 1.18 0.01", "Mo -3.38 4.17 0.00", "Te -1.76 3.05 1.90", "Te -1.75 3.04 -1.90", "Mo 3.34 -1.93 0.01", "Mo 2.03 1.17 0.01", "Te 3.52 0.00 1.90", "Te 3.51 -0.01 -1.90", "Mo 0.00 3.85 0.01", "Te 1.76 3.05 1.89", "Te 1.75 3.04 -1.89", "Mo 5.30 0.84 0.00", "Mo 3.39 4.17 0.00", "Mo -1.92 -5.01 0.00", "Mo -3.34 -1.93 0.01", "Te -1.76 -3.05 1.90", "Te -1.76 -3.04 -1.90", "Mo -5.30 0.85 0.00", "Te -3.52 0.00 1.89", "Te -3.51 0.00 -1.89", "Mo 1.91 -5.02 0.00", "Mo 0.00 -2.35 0.01", "Te 1.76 -3.05 1.89", "Te 1.76 -3.04 -1.89"], "top_of_the_path": ["Ir 0.00 0.00 0.00", "Mo -2.07 1.20 0.00", "Mo -3.36 4.18 0.00", "Te -1.75 3.05 1.91", "Te -1.75 3.05 -1.91", "Mo 3.32 -1.92 0.00", "Mo 2.07 1.19 0.00", "Te 3.52 -0.01 1.91", "Te 3.52 -0.01 -1.91", "Mo 0.00 3.84 0.00", "Te 1.76 3.05 1.90", "Te 1.76 3.05 -1.90", "Mo 5.30 0.82 0.00", "Mo 3.37 4.18 0.00", "Mo -1.94 -5.00 0.00", "Mo -3.32 -1.92 0.00", "Te -1.76 -3.04 1.91", "Te -1.76 -3.04 -1.91", "Mo -5.30 0.83 0.00", "Te -3.52 0.00 1.90", "Te -3.52 0.00 -1.90", "Mo 1.94 -5.01 0.00", "Mo 0.00 -2.39 0.00", "Te 1.76 -3.04 1.90", "Te 1.76 -3.05 -1.90"]}, "run_times": ["relaxation with r²SCAN+rVV10 in our DFT code (3 atoms): 9 s on 8 vCPUs (AMD EPYC).", "starting structures, relaxed by the learned potential PET-MAD-S 1.6 (61 atoms): 36 s on 4 vCPUs (AMD EPYC).", "r²SCAN+rVV10 relaxations in our DFT code, with searches for lower electronic states, 19 runs (61 to 62 atoms): 117 to 1,621 s each on 16 vCPUs (AMD EPYC, Intel Xeon).", "a search for resting places and paths, by the learned potential PET-MAD-S 1.6 (62 atoms): 168 s on 8 vCPUs (AMD EPYC).", "r²SCAN+rVV10 climbing elastic band in our DFT code, with a search for lower electronic states at its top, 2 runs (62 atoms): 1,381 to 1,521 s each on 16 vCPUs (AMD EPYC).", "single points in our DFT code, with searches for lower electronic states, by r²SCAN+rVV10, rev-vdW-DF2, RPBE, 4 runs (1 to 62 atoms): 139 to 1,585 s each on 16 vCPUs (AMD EPYC, Intel Xeon).", "HSE06+rVV10 single point in our DFT code, started from r²SCAN+rVV10's, with searches for lower electronic states, 4 runs (1 to 62 atoms): 32 to 100 s each on one H200.", "single points in our DFT code, with searches for lower electronic states, by r²SCAN+rVV10 (61 atoms): 686 s on 16 vCPUs (Intel Xeon).", "r²SCAN+rVV10 relaxation of the solid metal in our DFT code (1 atoms): 9 s on 8 vCPUs (AMD EPYC)."]}